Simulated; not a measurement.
{"material": "amorphous SiO₂/largely crystalline HfO₂ with an oxide layer of 75% Ge and 25% Nb", "family": "dipole layers between amorphous silica and largely crystalline hafnia", "design": {"dopant": "Nb", "codopant": "Ge", "share": 75}, "added_cations_1e14_per_cm2": {"Ge": 5.44, "Nb": 1.81}, "method": "Learned potentials made this structure. NEP89 quenched the two films, and PET-MAD relaxed them, and then, with every mass set to 25 u, melted the middle of the stack at 5000 K, held it at 3200 K for 4.5 ps, cooled it to 1400 K in 9 ps and then to 100 K, and relaxed it. r²SCAN at 500 eV (PAW, Γ point, dipole correction) then relaxed it for up to 12 steps, towards 0.12 eV/Å. Atoms tagged 0 stayed where the potentials put them, and those tagged 2 moved as one body. The undoped stacks' and crystalline oxides' values were calculated beforehand in the DFT code, with the same PAW files. A threshold shift is the vacuum step of a blank, which is the same stack with a layer of HfO₂, less this stack's.", "check_against_measurements": "This method missed its check: for six elements, differences between mean shifts were 0.32 V off, where 0.25 was allowed and predicting no change gives 0.44. That supports a large change's direction, and not its size. The other quantities are unchecked. No measured shift was compared for Ge. No measured shift was compared for Nb.", "limits": "There is no silicon channel, gate metal or fixed charge, and the layer was put at the interface by hand. The potentials have no explicit long-range electrostatics. PET-MAD's energies favour large dipoles more than r²SCAN's do, so it probably exaggerates differences between layers. The slab's free faces can set its gap. The melt's height is fixed by an assumed volume for each oxide, which the added thickness mostly repeats.", "note": "This is one small glass. Its step scatters from glass to glass by 0.6 to 1.2 V, depending on the layer, so only the mean of many is a prediction. A state's shares are as the DFT code divides it among the atoms, and another division would give other shares.", "zero_of_the_shifts": "The blank only adds HfO₂ to HfO₂, which should shift nothing, yet its vacuum step lies 0.26 ± 0.05 V from that of the stack with no layer, for an unknown cause. So the zero of these shifts is unsure by about that much, and those from the blank were mostly more negative than the measured ones. This layer's mean shift is negative from the blank and positive from the stack with no layer, so the calculation doesn't show which way it moves a threshold.", "threshold_shift_of_all_cells_V": {"mean": -0.084, "standard_error": 0.078, "cells": 128, "mean_from_the_stack_with_no_layer": 0.18}, "r2SCAN": {"vacuum_step_hafnia_less_silica_eV": -1.7, "slab_gap_eV": 3.869, "highest_filled_state_shares": {"O": 0.95, "Si": 0.03, "Hf": 0.01, "Nb": 0.0, "Ge": 0.01}, "lowest_empty_state_shares": {"O": 0.45, "Si": 0.0, "Hf": 0.54, "Nb": 0.0, "Ge": 0.0}, "threshold_shift_V": 0.932, "largest_force_left_eV_per_angstrom": 0.08, "dopants": {"Ge": {"effective_coordination_number": 4.25, "oxygen_bond_angstrom": 1.769, "share_of_its_oxygens_on_Si": 0.09, "share_of_its_oxygens_on_Hf": 0.59}, "Nb": {"effective_coordination_number": 3.79, "oxygen_bond_angstrom": 1.838, "share_of_its_oxygens_on_Si": 0.25, "share_of_its_oxygens_on_Hf": 0.12}}, "Si_O_Si_bridges": 45, "oxygens_on_one_Si": 6, "O_O_bonds": 0}, "structure_from_the_learned_potentials": {"cell_angstrom": [10.5, 10.5, 29.0], "elements": "O Si Si O O Si Si O O Si O O O O O O Si Si O O O O O Si O O O O O Si O O Si Si Si O O O O O Si O Si O O Si O Si O O O O O O Si Si Si O Si O Si O O O O O Si Si Si O O O O O Hf O O O O O Hf O Hf O Hf O O O O Hf O O O O O Hf O Hf Hf O Hf O O Hf Hf O O O O Hf O O Hf O O Hf Hf O Hf Hf O Hf Hf O O O Hf O O O O Hf O Hf O O Hf Hf O O O O O O O O O Nb O O Ge Nb O O O Ge Ge O O Ge O Ge O O O Ge O O O", "tags": "1000100101101101111100110000111110100111001011001001100111001011001001112222122121212212112222211222212112121122122112121111112121122112221111111111111111111111111111111", "positions_angstrom": [[1.933, 3.226, 10.761], [0.858, 0.258, 6.409], [0.683, 7.931, 6.061], [0.767, 7.976, 7.691], [4.148, 4.425, 16.038], [5.648, 7.048, 6.315], [1.409, 3.101, 6.474], [3.206, 8.569, 16.57], [6.904, 7.275, 5.263], [3.975, 0.948, 11.045], [0.636, 9.389, 12.514], [8.52, 2.298, 7.936], [4.434, 2.294, 11.835], [5.291, 10.488, 11.079], [2.857, 6.079, 7.781], [2.829, 0.031, 11.746], [2.641, 6.201, 11.844], [5.468, 2.451, 13.092], [8.626, 7.751, 10.891], [1.805, 8.876, 10.057], [10.346, 3.455, 6.216], [1.143, 9.414, 5.527], [2.508, 2.857, 13.442], [8.455, 9.174, 10.15], [4.306, 6.373, 5.66], [8.108, 4.556, 6.715], [7.948, 8.412, 7.348], [8.141, 2.042, 5.463], [8.098, 10.252, 11.32], [7.768, 2.689, 9.341], [9.381, 5.315, 11.444], [2.292, 6.074, 10.266], [5.383, 6.463, 11.257], [8.178, 8.204, 5.727], [6.769, 0.68, 11.221], [1.36, 10.481, 7.932], [1.685, 6.778, 5.533], [3.434, 1.484, 9.591], [6.977, 9.233, 9.361], [2.578, 7.77, 12.286], [8.206, 0.493, 6.017], [6.148, 6.028, 7.464], [9.236, 3.772, 11.967], [6.993, 0.261, 7.112], [1.687, 5.182, 12.624], [1.996, 9.159, 11.644], [1.627, 2.932, 8.061], [8.802, 3.104, 6.54], [9.85, 9.478, 9.368], [5.395, 8.51, 7.045], [6.852, 3.969, 8.966], [8.698, 2.989, 10.641], [4.772, 6.565, 9.733], [9.749, 0.4, 6.531], [2.838, 5.842, 6.187], [2.665, 2.914, 9.358], [8.322, 6.202, 10.616], [6.843, 5.775, 11.163], [6.639, 9.308, 7.78], [1.596, 1.596, 5.841], [1.624, 3.558, 12.328], [2.412, 4.269, 5.901], [5.606, 7.8, 12.142], [6.819, 1.503, 9.821], [9.667, 7.594, 5.538], [8.064, 9.692, 5.022], [3.468, 5.71, 9.212], [0.899, 9.18, 8.782], [7.376, 5.182, 8.032], [8.395, 5.996, 8.999], [0.096, 3.088, 12.445], [3.752, 4.112, 9.147], [4.577, 6.542, 22.167], [4.247, 8.291, 23.978], [3.099, 10.042, 23.552], [7.056, 4.792, 23.931], [5.546, 5.22, 20.139], [9.5, 8.295, 23.975], [7.099, 10.045, 21.972], [5.813, 2.704, 17.716], [0.435, 1.292, 22.445], [8.819, 5.159, 19.703], [5.692, 4.791, 22.453], [0.469, 8.694, 20.251], [3.102, 3.041, 23.549], [1.804, 4.797, 23.928], [3.214, 1.344, 16.746], [7.105, 6.536, 21.97], [8.492, 8.88, 16.764], [6.782, 9.732, 19.659], [4.575, 3.042, 22.159], [4.573, 10.045, 22.167], [9.826, 6.545, 22.162], [1.802, 1.292, 23.918], [9.499, 4.797, 23.978], [2.158, 9.899, 19.901], [2.882, 1.386, 20.084], [8.355, 6.542, 23.555], [5.69, 1.294, 22.456], [9.497, 1.288, 23.973], [8.353, 3.043, 23.56], [7.08, 9.348, 14.335], [1.849, 3.046, 21.965], [1.952, 3.132, 19.825], [8.662, 6.817, 16.34], [7.105, 3.042, 21.974], [3.673, 3.482, 18.802], [9.825, 3.046, 22.17], [1.566, 10.14, 15.36], [3.244, 2.814, 15.279], [9.819, 10.042, 22.157], [7.058, 8.292, 23.924], [9.314, 3.065, 19.991], [1.849, 10.039, 21.964], [1.854, 6.542, 21.965], [5.351, 4.679, 17.481], [7.213, 6.435, 19.766], [4.244, 1.296, 23.977], [3.748, 6.498, 20.023], [3.101, 6.541, 23.553], [0.339, 3.422, 18.364], [4.424, 1.549, 18.689], [0.171, 5.612, 18.738], [4.87, 1.938, 14.476], [0.43, 4.431, 20.471], [0.308, 1.677, 20.303], [0.44, 4.796, 22.45], [3.187, 8.288, 20.205], [1.806, 8.294, 23.922], [7.736, 6.136, 14.68], [6.996, 0.859, 16.365], [8.353, 10.041, 23.554], [7.056, 1.296, 23.932], [9.752, 9.163, 18.716], [5.802, 8.01, 20.375], [4.246, 4.788, 23.972], [0.439, 8.296, 22.447], [5.688, 8.293, 22.453], [10.086, 7.299, 17.903], [5.728, 0.952, 20.113], [2.13, 5.619, 19.197], [8.242, 8.146, 19.68], [3.615, 10.181, 18.455], [1.372, 3.336, 15.811], [8.158, 2.765, 18.523], [6.77, 1.592, 12.572], [1.096, 10.053, 18.053], [0.235, 9.346, 14.374], [5.841, 4.04, 13.359], [4.24, 9.564, 14.084], [7.226, 4.516, 14.306], [5.492, 8.414, 13.97], [9.867, 5.135, 16.784], [5.416, 7.419, 15.629], [6.952, 3.942, 15.993], [2.533, 10.174, 16.908], [7.93, 10.12, 15.634], [4.492, 6.592, 18.112], [7.126, 6.119, 17.688], [4.779, 8.079, 17.154], [10.142, 7.747, 14.998], [10.394, 3.436, 16.573], [8.474, 0.114, 19.094], [9.132, 2.381, 16.111], [8.452, 3.733, 13.38], [7.498, 2.45, 16.926], [4.183, 5.7, 12.063], [9.374, 0.051, 14.715], [5.949, 9.137, 17.894]]}, "structure_after_r2SCAN": {"cell_angstrom": [10.5, 10.5, 29.0], "elements": "O Si Si O O Si Si O O Si O O O O O O Si Si O O O O O Si O O O O O Si O O Si Si Si O O O O O Si O Si O O Si O Si O O O O O O Si Si Si O Si O Si O O O O O Si Si Si O O O O O Hf O O O O O Hf O Hf O Hf O O O O Hf O O O O O Hf O Hf Hf O Hf O O Hf Hf O O O O Hf O O Hf O O Hf Hf O Hf Hf O Hf Hf O O O Hf O O O O Hf O Hf O O Hf Hf O O O O O O O O O Nb O O Ge Nb O O O Ge Ge O O Ge O Ge O O O Ge O O O", "tags": "1000100101101101111100110000111110100111001011001001100111001011001001112222122121212212112222211222212112121122122112121111112121122112221111111111111111111111111111111", "positions_angstrom": [[1.809, 3.198, 10.724], [0.858, 0.258, 6.409], [0.683, 7.931, 6.061], [0.767, 7.976, 7.691], [3.831, 4.412, 15.89], [5.648, 7.048, 6.315], [1.409, 3.101, 6.474], [2.82, 8.452, 16.491], [6.904, 7.275, 5.263], [3.884, 0.874, 11.006], [0.479, 9.336, 12.374], [8.52, 2.298, 7.936], [4.304, 2.227, 11.791], [5.224, 10.456, 11.005], [2.857, 6.079, 7.781], [2.753, -0.037, 11.728], [2.567, 6.155, 11.843], [5.313, 2.393, 13.054], [8.604, 7.771, 10.912], [1.812, 8.81, 10.028], [10.346, 3.455, 6.216], [1.143, 9.414, 5.527], [2.355, 2.715, 13.357], [8.451, 9.191, 10.157], [4.306, 6.373, 5.66], [8.108, 4.556, 6.715], [7.948, 8.412, 7.348], [8.141, 2.042, 5.463], [8.058, 10.277, 11.31], [7.741, 2.675, 9.331], [9.296, 5.316, 11.461], [2.228, 6.02, 10.266], [5.302, 6.499, 11.22], [8.178, 8.204, 5.727], [6.694, 0.658, 11.192], [1.36, 10.481, 7.932], [1.685, 6.778, 5.533], [3.339, 1.435, 9.568], [6.977, 9.231, 9.358], [2.452, 7.719, 12.301], [8.206, 0.493, 6.017], [6.148, 6.028, 7.464], [9.124, 3.776, 11.971], [6.993, 0.261, 7.112], [1.64, 5.12, 12.632], [1.902, 9.104, 11.619], [1.627, 2.932, 8.061], [8.802, 3.104, 6.54], [9.854, 9.489, 9.384], [5.395, 8.51, 7.045], [6.852, 3.969, 8.966], [8.64, 2.975, 10.644], [4.707, 6.547, 9.701], [9.749, 0.4, 6.531], [2.838, 5.842, 6.187], [2.617, 2.886, 9.365], [8.264, 6.231, 10.629], [6.774, 5.838, 11.17], [6.639, 9.308, 7.78], [1.596, 1.596, 5.841], [1.504, 3.512, 12.288], [2.412, 4.269, 5.901], [5.434, 7.884, 12.03], [6.773, 1.499, 9.802], [9.667, 7.594, 5.538], [8.064, 9.692, 5.022], [3.414, 5.672, 9.215], [0.899, 9.18, 8.782], [7.376, 5.182, 8.032], [8.361, 6.014, 9.015], [-0.025, 3.088, 12.454], [3.719, 4.077, 9.186], [4.183, 6.477, 22.02], [3.853, 8.226, 23.831], [2.704, 9.977, 23.405], [6.661, 4.727, 23.785], [5.189, 5.152, 20.008], [9.106, 8.23, 23.828], [6.704, 9.98, 21.825], [5.434, 2.629, 17.529], [0.04, 1.227, 22.298], [8.452, 5.097, 19.55], [5.297, 4.726, 22.306], [0.074, 8.657, 20.123], [2.707, 2.977, 23.402], [1.409, 4.732, 23.781], [2.892, 1.226, 16.607], [6.71, 6.471, 21.823], [8.193, 8.863, 16.653], [6.394, 9.677, 19.527], [4.18, 2.977, 22.012], [4.179, 9.98, 22.02], [9.431, 6.481, 22.015], [1.408, 1.227, 23.771], [9.105, 4.732, 23.831], [1.775, 9.847, 19.766], [2.497, 1.336, 19.924], [7.96, 6.477, 23.408], [5.295, 1.229, 22.31], [9.103, 1.223, 23.826], [7.958, 2.978, 23.413], [6.807, 9.262, 14.251], [1.455, 2.981, 21.819], [1.595, 3.094, 19.672], [8.352, 6.804, 16.213], [6.71, 2.978, 21.827], [3.309, 3.407, 18.622], [9.431, 2.981, 22.023], [1.25, 10.043, 15.223], [3.0, 2.73, 15.2], [9.424, 9.977, 22.01], [6.664, 8.227, 23.777], [8.944, 2.993, 19.844], [1.455, 9.974, 21.818], [1.459, 6.477, 21.818], [5.01, 4.62, 17.346], [6.854, 6.378, 19.613], [3.849, 1.232, 23.831], [3.399, 6.455, 19.891], [2.707, 6.476, 23.406], [-0.025, 3.371, 18.204], [4.051, 1.481, 18.536], [-0.19, 5.541, 18.607], [4.704, 1.939, 14.454], [0.042, 4.354, 20.328], [-0.077, 1.608, 20.16], [0.046, 4.731, 22.304], [2.766, 8.216, 20.091], [1.412, 8.229, 23.775], [7.404, 6.146, 14.564], [6.702, 0.797, 16.254], [7.958, 9.976, 23.407], [6.661, 1.231, 23.786], [9.364, 9.126, 18.592], [5.39, 7.937, 20.224], [3.851, 4.723, 23.826], [0.044, 8.231, 22.3], [5.293, 8.228, 22.306], [9.7, 7.233, 17.821], [5.332, 0.892, 19.984], [1.782, 5.505, 19.106], [7.847, 8.109, 19.568], [3.241, 10.096, 18.346], [1.086, 3.258, 15.671], [7.755, 2.739, 18.396], [6.628, 1.533, 12.566], [0.712, 9.984, 17.907], [-0.07, 9.304, 14.201], [5.683, 3.985, 13.217], [3.991, 9.567, 14.062], [7.007, 4.499, 14.21], [5.201, 8.378, 13.888], [9.571, 5.107, 16.611], [5.07, 7.349, 15.514], [6.667, 3.925, 15.883], [2.172, 10.072, 16.789], [7.66, 10.096, 15.504], [4.151, 6.534, 17.99], [6.786, 6.098, 17.554], [4.427, 8.018, 17.023], [9.81, 7.731, 14.854], [10.086, 3.398, 16.397], [8.079, 0.073, 18.983], [8.815, 2.322, 16.011], [8.313, 3.745, 13.37], [7.156, 2.407, 16.789], [4.127, 5.72, 12.055], [9.078, 0.025, 14.549], [5.588, 9.1, 17.746]]}, "run_times": ["melt and quench of 2 cells with the learned potential PET-MAD, 64 runs (169 atoms): 3,325 to 6,371 s each on 4 vCPUs (AMD EPYC, Intel Xeon).", "r²SCAN relaxation, 128 runs (169 atoms): 109 to 1,990 s each on 16 vCPUs (AMD EPYC, Intel Xeon).", "HSE06 single point, 4 runs (169 atoms): 419 to 728 s each on 16 vCPUs (AMD EPYC, Intel Xeon)."]}